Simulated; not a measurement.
{"formula": "ScHfNb", "space_group": "P4/nmm", "property": "orbital make-up of the electronic states", "method": {"name": "r²SCAN, with Löwdin's projections of the states", "program": "our DFT code", "known_error": "In our tests on 61 crystals, our DFT code and VASP agreed within 0.05 eV on a centre and 1 point on a share nine times in ten, but another choice of orbitals often changes a share by 10 to 60% of itself, and typically moves a centre by 0.1 eV, or by 0.3 for an early metal's d and 0.7 for a metal's p."}, "notes": ["Our DFT code projects the states on free atoms' orbitals, made orthogonal by Löwdin's method, and our own script averages over energy, so counts and shares are approximate.", "The values leave out spin–orbit coupling.", "The remaining notes are on the crystal's structure and ground state.", "r²SCAN can give a metal moments that are too large, or that the real one lacks, and can choose the wrong order."], "caution": "The crystal's structure or ground state is in some doubt; see the notes after the results.", "structure": {"origin_choice": 2, "cell": {"a": 3.376, "c": 11.418}, "sites": [["Sc", "2c", 0.25, 0.25, 0.0951], ["Hf", "2c", 0.25, 0.25, 0.7181], ["Nb", "2c", 0.25, 0.25, 0.4355]], "relaxed_in": "r²SCAN", "starting_structure": "a calculated one from the Alexandria database"}, "values": {"filled_shells": null, "shares_at_the_fermi_level_percent": null}, "ground_state": {"method": "r²SCAN", "program": "our DFT code", "energy_above_hull_meV_per_atom": 75, "magnetic_order": "ferromagnetic", "kind_of_order_is_decided_in_this_method": false}, "notes_on_the_results": {"notes": ["A run for this analysis departs from the ground state's: a moment differs by 0.21 μB. So one of the two isn't converged, or they are in different states. For that reason its figures, which follow, don't count as the crystal's values. Filled states per atom, of the shells that this analysis covers, with their centre, and in brackets their mean energies around the 10% and the 90% mark: Sc 3d, 1.8 electrons at −0.84 eV (−2.35 to −0.13); Hf 5d, 3.0 electrons at −1.41 eV (−3.04 to −0.24); Nb 4d, 4.4 electrons at −1.69 eV (−3.25 to −0.40). Energies are from the Fermi level, and states are counted down to −17 eV. A shell may have gaps between its marks, and a little weight in a distant band can pull either one far out. The d shell of Sc is wide enough to take in part of its neighbours' states, so its count can be too high.", "A run for this analysis departs from the ground state's: a moment differs by 0.21 μB. So one of the two isn't converged, or they are in different states. For that reason its figures, which follow, don't count as the crystal's values. States at the Fermi level, per eV and per atom of each element: Sc 3d 0.962, Hf 5d 0.840 and Nb 4d 0.740. So the states there are 33% Sc 3d, 29% Hf 5d, 26% Nb 4d and 12% in other orbitals. The d shell of Sc is wide enough to take in part of its neighbours' states, so its share can be too high. All the states, of both spins, per eV and atom: 0.965 at the Fermi level. Below it they average 1.463 over 0.3 eV and 1.318 over 1.5 eV, and above it 1.407 and 1.151. Within 1.5 eV of the Fermi level, and averaged over about 0.1 eV, that density is highest (1.83) at −1.20 eV, and stays above half of that from −1.38 to +1.18 eV. It is lowest (0.64) at the upper end of that range.", "The remaining notes are on the crystal's structure and ground state.", "The magnetic order is undecided, since the lowest states are too close to rank with confidence."]}, "run_times": {"this_property": ["Our DFT code, r²SCAN single point with density of states, 4 runs (6 atoms, 2,166-point k-mesh for the density of states, spin-polarised): from 32 s (363 k-points) to 76 s (1,280 k-points) on 16 vCPUs (AMD EPYC), summing to 3.6 min."]}}